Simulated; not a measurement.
{"formula": "Sr(NO3)2", "space_group": "Pa-3", "property": "relaxed structure and ground state", "method": {"name": "revPBE+D3", "program": "dft", "in_general": "The crystal is relaxed with density functional theory in a plane-wave PAW code, using revPBE+D3, with spin. That is revPBE, a GGA functional, with the D3(BJ) correction for dispersion forces. DFT starts from a learned potential's guess (PET-MAD or PET-OMat) where that lies near the starting structure, and from the starting structure too where the guess goes far. A few collinear magnetic orders are tried wherever a moment survives, and the relaxation keeps the starting symmetry unless such an order lowers it. All this is at 0 K, for perfectly ordered crystals, without zero-point energy, spin–orbit coupling or a Hubbard U."}, "structure": {"cell": {"a": 7.902}, "sites": [["Sr", "4a", 0, 0, 0], ["N", "8c", 0.3443, 0.3443, 0.3443], ["O", "24d", 0.0253, 0.7273, 0.7849]], "relaxed_in": "revPBE+D3", "starting_structure": "a measured one from the Crystallography Open Database", "before_relaxation": {"space_group": "Pa-3", "cell": {"a": 7.781}, "sites": [["Sr", "4a", 0, 0, 0], ["N", "8c", 0.3451, 0.3451, 0.3451], ["O", "24d", 0.0246, 0.7262, 0.785]]}}, "values": {"volume_Å3_per_atom": 13.7, "density_g_per_cm3": 2.85, "formation_energy_eV_per_atom": -1.086, "band_gap_eV": 3.82, "least_direct_gap_eV": 3.82, "magnetic_order": "none"}, "measured": ["Measured at an unlisted temperature: a = 7.781 Å (Nowotny and Heger, Acta Crystallographica C, 1983; COD 9011344). The relaxed volume is 4.7% larger. In the measured cell, the relaxed fractional coordinates put every atom within 0.02 Å of its measured place."], "notes_on_the_results": {"notes": ["Relaxed Sr(NO₃)₂: space group Pa-3, 36 atoms in the primitive cell, 13.70 Å³ per atom, 2.85 g/cm³", "Neighbours: Sr has 12 O (6 at 2.75 and 6 at 2.89 Å) [distorted SrO₁₂ cuboctahedron]. N has 3 O at 1.27 Å. O has 1 N at 1.27 Å and 2 Sr at 2.75 and 2.89 Å. The shortest Sr–N distance is 3.23 Å.", "Formation energy: −1.086 eV per atom, from fcc Sr (space group Fm-3m), N₂ molecules and O₂ molecules.", "Magnetism: no moments survive from a start with parallel spins.", "Band gap (revPBE+D3): 3.82 eV, direct, at Γ."]}, "run_times": {"this_calculation": ["The learned potential PET-MAD, first guess at the structure, which DFT may not use (36 atoms): 12 s on 4 vCPUs (Intel Xeon).", "revPBE+D3 single point, 2 runs (36 atoms): 8 s (5×5×5 k-mesh) and 12 s (3×3×3 k-mesh, spin-polarised) on 4 vCPUs (AMD EPYC).", "revPBE+D3 relaxation (36 atoms, 3×3×3 k-mesh, 8 steps): 43 s on 4 vCPUs (AMD EPYC).", "revPBE+D3 single point with band energies (36 atoms, 3×3×3 k-mesh, bands at 22 k-points): 6 s on 16 vCPUs (AMD EPYC).", "revPBE+D3 single point with band energies (36 atoms, 3×3×3 k-mesh, bands at 2 k-points): 9 s on 4 vCPUs (AMD EPYC).", "s-dftd3, D3 dispersion energies at several volumes (36 atoms): 1 s on 4 vCPUs (AMD EPYC).", "Together these used 7.3 vCPU-minutes."]}}